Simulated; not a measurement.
{"formula": "HfCuBi", "space_group": "I4/mmm", "property": "Bader charges", "method": {"name": "r²SCAN+rVV10, with Bader's analysis of the density", "program": "our DFT code", "known_error": "In our tests on over 100 crystals, our DFT code's and VASP's mean charges of an element differed by 0.01 e in the median, and by about 0.3 e at most, in perchlorates, where our DFT code's match a calculation with all the electrons."}, "notes": ["A Bader charge is not an oxidation state: in a salt it's usually smaller, and in an alloy it also counts how the atoms share the space.", "Our own script averages the atoms' charges, and gives any maximum of the density on a bond between two like atoms of a non-metal or metalloid to those atoms.", "Electrons between the atoms, as in an electride, count as an atom's unless the density has a maximum there.", "The values leave out spin–orbit coupling."], "structure": {"cell": {"a": 3.162, "c": 26.628}, "sites": [["Hf", "4e", 0, 0, 0.1668], ["Cu", "4e", 0, 0, 0.2723], ["Bi", "4e", 0, 0, 0.4213]], "relaxed_in": "r²SCAN+rVV10", "starting_structure": "a calculated one from the Alexandria database"}, "values": {"mean_charges_e": {"Hf": 1.13, "Cu": -0.69, "Bi": -0.43}, "mean_basin_volumes_Å3": {"Hf": 16.5, "Cu": 15.1, "Bi": 35.0}}, "ground_state": {"method": "r²SCAN+rVV10", "program": "our DFT code", "energy_above_hull_meV_per_atom": 106, "magnetic_order": "none"}, "run_times": {"this_property": ["Our DFT code, r²SCAN+rVV10 single point with Bader charges (6 atoms, 648 k-points): 27 s on 4 vCPUs (AMD EPYC)."]}}